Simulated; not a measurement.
{"formula": "C4H8N2O5", "space_group": "P2_1/c", "property": "orbital make-up of the electronic states", "method": {"name": "r²SCAN+rVV10, with Löwdin's projections of the states", "program": "our DFT code", "known_error": "In our tests on 61 crystals, our DFT code and VASP agreed within 0.05 eV on a centre and 1 point on a share nine times in ten, but another choice of orbitals often changes a share by 10 to 60% of itself, and typically moves a centre by 0.1 eV, or by 0.3 for an early metal's d and 0.7 for a metal's p."}, "notes": ["Our DFT code projects the states on free atoms' orbitals, made orthogonal by Löwdin's method, and our own script averages over energy, so counts and shares are approximate.", "A shell's centre is the mean energy of the middle 80% of its filled states, over all its element's atoms, and its marks are the means around their 10% and 90% points. Its count includes its share of the bonds, so a formally empty shell has one too.", "Energies are from the valence-band top, and states are counted down to −12 eV. A shell may have gaps between its marks, so its centre is a mean and needn't be a level. Weight in a distant band can pull a mark far out, and the centre too.", "The shares of the highest filled and the lowest empty state are means over any states that are degenerate with them. Those within 0.3 eV can differ, since a flatter band nearby can outweigh that state.", "The rest of the states lies in shells that aren't named, such as most elements' outer s, or in no orbital, as between the atoms.", "The remaining notes are on the crystal's structure and ground state.", "In a crystal of molecules, the gap in r²SCAN+rVV10 was typically 35 to 45% narrower than by G₀W₀ in our tests."], "caution": "Some of these results are doubtful; see the notes after them.", "values": {"filled_shells": {"C 2p": {"electrons_per_atom": 2.2, "centre_eV": -5.61, "lower_mark_eV": -9.6, "upper_mark_eV": -2.7}, "H 1s": {"electrons_per_atom": 0.5, "centre_eV": -6.13, "lower_mark_eV": -8.9, "upper_mark_eV": -3.0}, "O 2p": {"electrons_per_atom": 4.8, "centre_eV": -2.87, "lower_mark_eV": -6.9, "upper_mark_eV": -0.4}, "N 2p": {"electrons_per_atom": 3.9, "centre_eV": -5.59, "lower_mark_eV": -10.8, "upper_mark_eV": -0.7}}, "shares_within_0.3_eV_of_the_valence_band_top_percent": {"O 2p": 82, "C 2p": 8, "N 2p": 7, "the rest": 2}, "shares_within_0.3_eV_of_the_conduction_band_bottom_percent": {"C 2p": 55, "O 2p": 31, "H 1s": 10, "the rest": 3}, "shares_of_the_highest_filled_state_percent": {"O 2p": 83, "C 2p": 8, "N 2p": 7, "the rest": 2}, "shares_of_the_lowest_empty_state_percent": {"C 2p": 56, "O 2p": 30, "H 1s": 10, "the rest": 3}}, "structure": {"cell": {"a": 5.839, "b": 12.581, "c": 10.28, "beta": 121.84}, "sites": [["C", "4e", 0.0544, 0.2044, 0.3303], ["C", "4e", 0.0927, 0.688, 0.3393], ["C", "4e", 0.131, 0.0144, 0.3713], ["C", "4e", 0.1386, 0.5749, 0.3921], ["H", "4e", 0.0247, 0.2265, 0.1188], ["H", "4e", 0.0425, 0.0812, 0.8188], ["H", "4e", 0.2849, 0.7301, 0.3935], ["H", "4e", 0.2738, 0.1302, 0.5394], ["H", "4e", 0.4117, 0.5786, 0.1608], ["H", "4e", 0.4128, 0.0613, 0.1597], ["H", "4e", 0.4508, 0.6389, 0.6851], ["H", "4e", 0.4654, 0.2496, 0.7297], ["O", "4e", 0.0844, 0.2082, 0.8903], ["O", "4e", 0.229, 0.5606, 0.9599], ["O", "4e", 0.2755, 0.5516, 0.5287], ["O", "4e", 0.4244, 0.1734, 0.7176], ["O", "4e", 0.4938, 0.886, 0.7599], ["N", "4e", 0.0196, 0.0024, 0.7843], ["N", "4e", 0.1635, 0.1171, 0.4211]], "relaxed_in": "r²SCAN+rVV10", "starting_structure": "a measured one from the Crystallography Open Database"}, "ground_state": {"method": "r²SCAN+rVV10", "program": "our DFT code", "energy_above_hull_meV_per_atom": 88, "magnetic_order": "none"}, "notes_on_the_results": {"notes": ["What a shell has below the lowest energy that is counted, as in the 2s bands of N, O and F, is left out, so its count can be short. That limit may run through a band here, so the marks and centres of N 2p may depend on it.", "The remaining notes are on the crystal's structure and ground state.", "Its volume ends 7% smaller than in the measured structure from which it began. The calculation leaves out thermal and zero-point expansion."]}, "run_times": {"this_property": ["Our DFT code, r²SCAN+rVV10 single point with density of states (76 atoms, 45 k-points, 350-point k-mesh for the density of states): 4.2 min on 16 vCPUs (Intel Xeon)."]}}